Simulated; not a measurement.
{"title": "Diffusion of Rh through Ti₂AlN, by Al vacancies", "series": ["Guests in Ti₂AlN, on the Al site", "Rh in conducting nitrides, on a metal's site"], "method": "Plane-wave PAW DFT in our DFT code, in a neutral periodic cell of the ideal crystal, of fixed size, at 0 K, with no zero-point energy or spin–orbit coupling. The learned potential PET-OMat-S 1.0 proposed starting structures, and gives none of the values. r²SCAN relaxed them with quicker settings: a 2×2×2 k-mesh, a smearing of 0.2 eV, coarser grids, larger cores for a host's late metals, and plane waves that fade out around 390 eV. r²SCAN's energies are single points at those structures, on a 6×6×5 mesh (interpolated from a coarser one) with that cutoff at 510 eV and a search for lower electronic and magnetic states, and are extrapolated from a smearing of 0.1 eV to none. PBEsol, RPBE and optB86b-vdW gave single points on the coarse mesh, with spin only where r²SCAN has moments and with those structures stretched to each one's own lattice, and take r²SCAN's correction for the mesh.", "search": "The potential found 11 forms and tried 40 paths between them. r²SCAN then made 10 relaxations, screened the saddles that could matter by single points, and made 4 climbing-image elastic bands, from bent starts. No saddle's vibrations were calculated. The search allows one vacancy, within 5.9 Å of the guest, and at most one host atom on a wrong site, so it leaves out clusters of vacancies. This is diffusion through the perfect lattice, while in a real film grain boundaries are often much faster.", "definitions": "The migration barrier is the highest saddle of the lowest path found on which the guest can travel without end, over the defect's lowest form. The pair has to travel as a whole, so the vacancy must also get round the guest, or leave it and come back. A binding energy is positive where the two attract. The activation energies are the highest saddle over the lone guest on its site, with and without the cost of making the vacancy, and hold at low temperature while few guests are paired. But where a vacancy costs less than the binding energy, most guests on these sites are paired in equilibrium, so the one with equilibrium vacancies counts from the pair, and equals the migration barrier. Clusters aren't allowed for. A guest that prefers another sort of site has to pay that difference too. A removed host atom joins its own pure element (hexagonal close-packed Ti; face-centred cubic Al; N₂ gas), so energies for different sites aren't for one equilibrium. A relaxation volume is by how much the defect would swell the crystal at a fixed shape (which the bulk modulus also assumes), and directions are on the conventional cell's three axes.", "known_errors": "Against measurements, the main method's activation energies with equilibrium vacancies, taken at a pure element's chemical potential or midway between the two and not at these records' narrower limits, were 51% off on average (2.25 eV, and at worst 101% too high, for Mo in MoSi₂) for 10 cases in TiC, ZrC, NbC, NiAl, MoSi₂, TiSi₂, CoSi₂ and TiN, and 9 were too high. That misses our mark for the values. The other functionals erred alike. The cell's size and the search's limits explain a part. The rest, which wasn't tested, is probably that real samples are off stoichiometry, and diffuse by clusters of defects or along boundaries. So diffusion in a real film may be many decades faster. The barrier wasn't checked apart from the other terms. In tests, a final mesh 1.6 times as dense moved 9 barriers by 0.01 eV on average (0.4% of their size, and 0.03 eV at most), and 21 vacancies' formation energies by 0.03 eV on average (1.4% of their size, and 0.13 eV at most). Cells of twice the size moved 14 barriers by 0.09 eV on average (3.0% of their size, and 0.39 eV at most), and 12 vacancies' formation energies by 0.07 eV on average (2.3% of their size, and 0.29 eV at most). VASP in our DFT code's place moved 7 barriers by 0.01 eV on average (0.3% of their size, and 0.02 eV at most), and 4 vacancies' formation energies by 0.01 eV on average (0.3% of their size, and 0.02 eV at most). The search can miss a lower path or form. Of 53 routes that a test searched again, twice as hard and with other potentials, 4 ended with a saddle or a resting form over 0.1 eV lower, and 2 with one that much higher, by up to 23% of the barrier. Binding energies are less sure in proportion. The denser mesh moved 7 of them by 0.03 eV on average (9% of their size, and 0.06 eV at most), and the larger cells moved 10 by 0.04 eV (10%, and 0.14 eV at most).", "host": {"name": "Ti₂AlN", "structure": "layered MAX phase", "space_group": "P6_3/mmc (194)", "r²SCAN lattice constants, Å": [2.977, 2.977, 13.621], "r²SCAN bulk modulus, GPa": 167, "supercell": "128 sites, at least 11.91 Å from their images", "formation energy, eV per atom": {"r²SCAN": -1.3, "PBEsol": -1.29, "RPBE": -1.07, "optB86b-vdW": -1.28}, "r²SCAN mean Bader charges, e": {"Ti": 1.36, "Al": -0.84, "N": -1.88}}, "values": {"migration barrier, eV": {"r²SCAN": 0.88, "PBEsol": 0.85, "RPBE": 0.78, "optB86b-vdW": 0.8}, "vacancy's formation energy, eV": {"against pure Al": {"r²SCAN": 3.28, "PBEsol": 3.17, "RPBE": 2.95, "optB86b-vdW": 3.13}}, "activation energy with equilibrium vacancies, eV": {"against pure Al": {"r²SCAN": 4.13, "PBEsol": 4.06, "RPBE": 3.76, "optB86b-vdW": 3.97}}, "binding energy of the lowest pair, eV": {"r²SCAN": 0.03, "PBEsol": -0.05, "RPBE": -0.04, "optB86b-vdW": -0.04}, "activation energy at a fixed concentration of vacancies, eV": {"r²SCAN": 0.86, "PBEsol": 0.89, "RPBE": 0.81, "optB86b-vdW": 0.84}, "r²SCAN binding energy of a pair 5.16 Å apart, eV": 0.0, "the path's highest hop that moves the guest": {"in which": "the guest moves 3.17 Å", "its top over the lowest pair, eV": {"r²SCAN": 0.81, "PBEsol": 0.74, "RPBE": 0.66, "optB86b-vdW": 0.68}}, "directions": "That barrier is for travel within the (0 0 1) plane or any equivalent. No way in all three dimensions was established. A vacancy that goes further than 5.9 Å from the guest wasn't tried, and might open more directions at that barrier.", "agreement": "r²SCAN, PBEsol, RPBE and optB86b-vdW put the migration barrier from 0.78 to 0.88 eV, a spread of 11% of r²SCAN's value."}, "rates": {"about": "Each is log₁₀ of a rate in s⁻¹, as ν exp(−E/kT) with that functional's energy. ν is 4.2 THz, the frequency in a sine-shaped well of the limiting hop's r²SCAN height, length and mass. That leaves out the entropy and the number of equivalent hops, which can add two or more decades, and an error of 0.1 eV is 0.75 decades at 400 °C.", "one pair's passages over the highest saddle": {"100 °C": {"r²SCAN": 0.7, "PBEsol": 1.2, "RPBE": 2.1, "optB86b-vdW": 1.8}, "400 °C": {"r²SCAN": 6.0, "PBEsol": 6.3, "RPBE": 6.8, "optB86b-vdW": 6.6}, "800 °C": {"r²SCAN": 8.5, "PBEsol": 8.6, "RPBE": 9.0, "optB86b-vdW": 8.9}}}, "the lowest form, in r²SCAN": {"form": "The guest is on a site of Al, 0.1 Å from its centre. Empty site: Al (3.1 Å from the guest).", "guest's nearest atoms' distances, Å": {"Ti": [2.77, 2.78, 2.82, 2.82, 2.84, 2.84], "Al": [2.81, 2.83, 2.85, 2.86, 2.94]}, "guest's Bader charge, e": -2.27, "guest's Bader volume, Å³": 27.9, "guest's moment, μB": 0.04, "relaxation volume, Å³": -2.0, "atoms around the guest (x y z from it, Å)": "Ti -0.03 1.61 2.26; Ti -0.03 1.61 -2.26; Al 1.44 2.41 0.00; Ti -1.48 -0.94 2.21; Ti -1.48 -0.94 -2.21; Al -1.49 2.40 0.00; Ti 1.45 -0.94 -2.26; Ti 1.45 -0.94 2.26; Al 2.85 -0.08 0.00; Al 1.27 -2.56 0.00; Al -2.94 -0.08 0.00"}, "the highest saddle, in r²SCAN": {"on a hop in which": "an atom of Al moves 2.98 Å", "that atom's nearest atoms' distances, Å": {"Al": [2.56, 2.77], "Ti": [2.62, 2.63, 2.96, 2.96, 3.06, 3.06]}, "guest's nearest atoms' distances, Å": {"Ti": [2.78, 2.78, 2.82, 2.82, 2.85, 2.86], "Al": [2.79, 2.82, 2.87, 2.89, 2.95]}, "guest's moment, μB": 0.0, "relaxation volume, Å³": 0.5, "atoms around the guest (x y z from it, Å)": "Ti -0.08 1.62 -2.25; Ti -0.08 1.62 2.26; Al 1.40 2.41 0.00; Ti 1.40 -0.94 -2.25; Ti 1.40 -0.94 2.26; Al 2.82 -0.08 0.00; Ti -1.56 -0.95 -2.19; Ti -1.56 -0.95 2.19; Al 1.26 -2.57 0.00; Al -1.50 2.47 0.00; Al -2.95 0.16 0.00"}, "path": {"about": "Energies here are r²SCAN's with the quicker settings, over form A, which is the lowest with the final ones. These hops can be repeated without end, and each round advances the guest by 2.58 Å along [1 -1 0] on average.", "forms": {"A": {"energy, eV": 0.0, "form": "The guest is on a site of Al, 0.1 Å from its centre. Empty site: Al (3.1 Å from the guest)."}, "B": {"energy, eV": 0.03, "form": "The guest is on a site of Al, 0.01 Å from its centre. Empty site: Al (5.2 Å from the guest)."}}, "hops": [{"from": "A", "to": "B", "in which": "an atom of Al moves 2.98 Å", "top, eV": 0.88}, {"from": "B", "to": "A", "in which": "an atom of Al moves 2.98 Å", "top, eV": 0.88}, {"from": "A", "to": "A", "in which": "the guest moves 3.17 Å", "top, eV": 0.83}, {"from": "A", "to": "A", "in which": "an atom of Al moves 2.6 Å", "top, eV": 0.32}]}, "run_times": ["r²SCAN relaxation of the perfect supercell, in our DFT code (128 atoms): 70 s on 16 vCPUs (AMD EPYC).", "r²SCAN single points at the full cutoff, on the fine mesh with a search for lower electronic states, and on the coarse mesh, in our DFT code, 2 runs (127 to 128 atoms): 373 to 1,413 s each on 32 vCPUs (AMD EPYC).", "single points in PBEsol, RPBE, optB86b-vdW, in our DFT code, 2 runs (127 to 128 atoms): 147 to 1,229 s each on 8 vCPUs (AMD EPYC).", "relaxations of a reference crystal or molecule in each functional, in our DFT code, 10 runs (1 to 8 atoms): 6 to 39 s each on 8 vCPUs (AMD EPYC, Intel Xeon).", "a search for forms and paths with the learned potential PET-OMat-S 1.0, which only proposes structures (127 atoms): 440 s on 8 vCPUs (Intel Xeon).", "a stretch of the search for the lowest path, which is many r²SCAN relaxations and elastic bands, in our DFT code (127 atoms): 339 s on one H100.", "r²SCAN single points at the full cutoff, on the fine mesh with a search for lower electronic states, and on the coarse mesh, in our DFT code, 6 runs (127 to 128 atoms): 30 to 90 s each on one H100.", "single points in PBEsol, RPBE, optB86b-vdW, in our DFT code, 2 runs (127 to 128 atoms): 18 to 76 s each on one H100.", "a search for single sites' forms with the learned potential PET-OMat-S 1.0, which only proposes structures, 2 runs (127 to 128 atoms): 67 to 326 s each on 4 vCPUs (AMD EPYC).", "r²SCAN relaxations of one site, in our DFT code, 2 runs (127 to 128 atoms): 142 to 392 s each on 8 vCPUs (AMD EPYC, AMD EPYC 9755)."]}